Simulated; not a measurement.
{"subject": "Diffusion of one W adatom on two layers of pseudomorphic Ru on Ta(110)", "series": ["Adatoms on two layers of pseudomorphic Ru on Ta(110), in which the adatom changes", "W adatoms on Ta(110), with a pseudomorphic cap beneath them, in which the cap changes"], "substrate": "The cell has Ru₃₂Ta₄₈ and one adatom, in 11.37 × 11.37 Å at 109°, and is 24.7 Å high. It was cut from the bcc crystal (a = 3.281 Å in PBEsol), with close-packed rows along x, and its lowest 32 atoms are held. The added element's arrangement is a chosen model, begun on the sites that continue the metal's own stacking, and wasn't compared with others, such as mixed, clustered or misfitted ones. The clean slab was relaxed in each semilocal method, also from one random shake, after which it distorted by up to 1.01 Å in PBEsol (which lowers the cell by 10.06 eV) and by up to 0.98 Å in RPBE (which lowers the cell by 10.18 eV). Each method keeps its own lowest structure, and the others' began from r²SCAN+rVV10's. The lowest site's slab was also relaxed without its adatom. That found nothing lower in RPBE. It ended under that clean slab, by 1.93 eV in PBEsol (with atoms moved by up to 1.1 Å) and 5.80 eV in r²SCAN+rVV10 (with atoms moved by up to 1.3 Å). So there adsorption energies count from that reconstructed layer, which this cell's size may select, and whose arrangement the site may or may not share. The clean surface's other values, the changes from it and the names of places are of the first structure. No other reconstruction was tried, whatever the real face does.", "method": {"PBEsol": "Plane-wave PAW in the DFT code, with a cutoff of 420 eV (the middle of a smooth one), 3 × 3 k-points centred on Γ, Gaussian smearing of 0.15 eV extrapolated to zero, and a dipole correction. Sites and saddles were run without spin, unless a test of each found a lower magnetic state. Each site and saddle is converged to 0.03 eV/Å on DFT's own forces, and each saddle's DFT curvature along its path is negative or nearly zero, unless a doubt says otherwise. Forces had an SCF tolerance of 1e-6 eV an atom, which is looser than the default. Each energy had the default, and the program's search for lower electronic states. In a magnetic slab that search keeps the order of the slab's moments.", "r²SCAN+rVV10": "Converged in the same way at its own lattice constant (+0.4%), with a cutoff of 450 eV. PBEsol's points didn't give its barriers, so it had a search of its own, from those paths.", "RPBE": "Converged in the same way at its own lattice constant (+1.8%), with a cutoff of 420 eV. PBEsol's points didn't give its barriers, so it had a search of its own, from those paths.", "search": "The learned potential PET-MAD-S v1.6.0 and then PET-OMAD-S v1.0.0, corrected to this case's 361 PBEsol points, proposed the structures. From 22 unlike places it found 36 sites and traced 157 paths between sites. Exchange with the surface's atoms isn't covered. Every energy here is DFT's, but which sites a saddle joins, and the stability of each point in other directions, rest on that corrected potential.", "left_out": "The energies have no zero-point or thermal part, and no spin–orbit coupling. The cell is neutral, and the surface has no defects but those named."}, "known_errors": ["No measurement on a strained, capped, alloyed or partly covered metal was compared. Against 87 measured barriers on flat faces, mostly of metals, r²SCAN+rVV10's median error is 26% (0.08 eV), more often too high than too low, which misses our mark of 20%. Between cases that share an adatom or a substrate and differ by over 0.1 eV, it has the right order in 169 of 186 pairs, with a mean error of 47% of the mean difference. The measurements have errors too, and those of different laboratories sometimes differ severalfold. On the 67 that all three have, the median errors are 25% in r²SCAN+rVV10, 26% in PBEsol and 19% in RPBE.", "Against 26 measured adsorption energies of metal atoms, nearly all on metals, r²SCAN+rVV10's median error is 26% (0.53 eV; always guessing the measured median gives 15%), and it binds too strongly in 21. That misses our mark of 10%.", "A harder search from other starts, begun on another potential, was made for 24 random cases of this sort. It changed none of 31 barriers by over 0.03 eV, and 2 more had a value in only one of the searches. Rearranged structures are only met by chance, and it met one over 0.1 eV below the usual search's lowest in 1 of those cases. In one its lowest site was 1.6 eV (20%) higher.", "In 15 random cases on flat metals, two more layers with a finer k-mesh and more vacuum changed barriers by a mean of 0.01 eV (2% of their mean size) and at most 0.03 eV, and adsorption energies by a mean of 0.04 eV (1% or less of their mean size) and at most 0.14 eV. In 1 case the larger cell gave no barrier. In one more the two cells' lowest sites were unlike structures, 2.8 eV apart.", "In 11 random cases on flat metals, a wider cell changed barriers by a mean of 0.01 eV (3% of their mean size) and at most 0.07 eV, and adsorption energies by a mean of 0.04 eV (1% of their mean size) and at most 0.11 eV. In one more the two cells' lowest sites were unlike structures, 1.1 eV apart."], "meanings": "An adsorption energy is from the clean slab and the free atom, and is negative where the atom binds. A barrier for hopping is the highest saddle on the lowest route that was found from the adatom's lowest site to a copy of it, less that site's energy. A structure counts as rearranged, and not as a site, if an atom of the slab has left its place, or if the adatom lies over 2 Å below where it would touch the slab from above (by covalent radii). In an exchange the adatom takes a surface atom's place, and that atom becomes the adatom. Its barrier also counts from the lowest site.", "doubts": ["Some of these results are doubtful; see the notes after them."], "energies_eV": {"barrier for hopping, in the easiest direction": {"PBEsol": 0.677, "RPBE": 0.659}, "barrier for hopping, in any other direction": {"PBEsol": 1.418, "RPBE": 1.487}, "barrier for exchange with a surface atom": {"RPBE": 0.685}, "adsorption energy": {"PBEsol": -8.493, "RPBE": -6.918}, "adsorption energy in the rearranged structure": {"PBEsol": -8.966}}, "not_found": ["r²SCAN+rVV10 has no barrier for hopping in the easiest direction, as its search ended with no route whose site and highest saddle it had both matched to converged ones.", "The adsorption energy isn't given in r²SCAN+rVV10, as other cases found a lower reconstruction of the clean slab than the one from which it would count."], "agreement_between_methods": ["The barrier for hopping spans 0.018 eV among these 2 methods, or 3% of their mean size.", "The adsorption energy spans 1.575 eV among these 2 methods, or 20% of their mean size.", "They agree on the sign of each energy that more than one of them gives."], "routes_in_PBEsol": {"barrier for hopping, in the easiest direction": "The route runs across [001]. On the corrected potential the route has 5 moves, of 1.3, 0.1, 1.7, 1.4 and 1.7 Å, and advances by (5.7, 0.0) Å. A move of under 0.3 Å is the surface's own rearrangement, such as a dimer's flip.", "barrier for hopping, in any other direction": "The route runs across [001]. On the corrected potential the route has 11 moves, of 1.3, 0.1, 1.7, 0.4, 2.1, 1.7, 1.9, 1.5, 2.4, 2.4 and 1.3 Å, and advances by (1.9, 10.7) Å. A move of under 0.3 Å is the surface's own rearrangement, such as a dimer's flip."}, "sites_and_saddles_in_PBEsol": {"lowest site": {"nearest_neighbours_A": "1 Ru at 2.39, 1 Ru at 2.41, 1 Ru at 2.45, 2 Ru at 2.56", "height_over_the_clean_slab's_outermost_atom_A": 0.28, "most_displaced_atom_of_the_slab": "Ru, by 1.27 Å, with its neighbours 1 W at 2.41, 1 Ru at 2.53, 1 Ru at 2.56, 1 Ru at 2.57, 1 Ru at 2.64, 1 Ru at 2.65 Å", "adatom's_Bader_charge_e": 0.56, "adatom's_Hirshfeld_moment_muB": 0.0, "atoms_around_the_adatom_A": "W 0.00 0.00 0.00; Ru 0.08 2.08 -1.17; Ru 1.32 -1.99 -0.31; Ru -1.66 -1.78 -0.27; Ru -1.26 0.04 -2.23; Ru 1.54 0.00 -2.05; Ru -0.18 -2.34 -2.36; Ru -2.74 1.84 -1.26; Ru 2.98 1.82 -1.25; Ru -0.38 -4.01 -0.38"}, "saddle of the hop in the easiest direction": {"energy_over_the_lowest_site_eV": 0.677, "nearest_neighbours_A": "1 Ru at 2.33, 1 Ru at 2.35, 1 Ru at 2.52, 1 Ru at 2.79", "height_over_the_clean_slab's_outermost_atom_A": 0.43, "most_displaced_atom_of_the_slab": "Ru, by 1.21 Å, with its neighbours 1 W at 2.33, 1 Ru at 2.53, 1 Ru at 2.58, 1 Ru at 2.59 Å", "adatom's_Bader_charge_e": 0.48, "adatom's_Hirshfeld_moment_muB": 0.0, "adatom's_rough_share_of_the_motion_along_the_path": 0.79, "atoms_around_the_adatom_A": "W 0.00 0.00 0.00; Ru -0.41 2.24 -0.50; Ru 0.83 -1.65 -1.45; Ru -0.67 0.37 -2.40; Ru -2.05 -1.41 -1.27; Ru 2.33 2.06 -0.47; Ru 2.12 0.31 -2.39; Ru 1.00 2.66 -2.56; Ru -3.20 2.17 -0.48; Ru 3.64 -1.47 -1.43; Ru -0.80 -3.31 -2.42; Ru -1.89 2.71 -2.57"}, "saddle of the hop in another direction": {"energy_over_the_lowest_site_eV": 1.418, "nearest_neighbours_A": "1 Ru at 2.23, 1 Ru at 2.24", "height_over_the_clean_slab's_outermost_atom_A": 1.35, "most_displaced_atom_of_the_slab": "Ru, by 1.18 Å, with its neighbours 2 Ru at 2.53, 1 Ru at 2.54, 1 Ru at 2.56, 1 Ru at 2.64, 1 Ru at 2.78, 1 Ru at 2.89 Å", "adatom's_Bader_charge_e": 0.45, "adatom's_Hirshfeld_moment_muB": 0.0, "change_in_the_work_function_eV": -0.32, "adatom's_rough_share_of_the_motion_along_the_path": 0.9, "atoms_around_the_adatom_A": "W 0.00 0.00 0.00; Ru -1.69 0.28 -1.44; Ru 1.76 0.36 -1.34; Ru 0.04 2.45 -1.38; Ru 0.05 -0.52 -3.32; Ru 1.43 -2.36 -2.28; Ru -1.43 -2.32 -2.33; Ru -2.74 2.63 -1.48; Ru -1.33 1.80 -3.52; Ru 1.53 1.79 -3.47"}, "other site 1": {"energy_over_the_lowest_site_eV": 0.0, "nearest_neighbours_A": "1 Ru at 2.39, 1 Ru at 2.41, 1 Ru at 2.45, 2 Ru at 2.56", "height_over_the_clean_slab's_outermost_atom_A": 0.29, "most_displaced_atom_of_the_slab": "Ru, by 1.21 Å, with its neighbours 1 W at 2.41, 1 Ru at 2.53, 1 Ru at 2.56, 1 Ru at 2.57, 2 Ru at 2.65 Å", "adatom's_Bader_charge_e": 0.56, "adatom's_Hirshfeld_moment_muB": 0.0, "atoms_around_the_adatom_A": "W 0.00 0.00 0.00; Ru -0.07 -2.08 -1.17; Ru -1.32 1.99 -0.31; Ru 1.65 1.79 -0.27; Ru -1.53 0.01 -2.05; Ru 1.26 -0.03 -2.23; Ru 0.18 2.34 -2.36; Ru 2.74 -1.84 -1.26; Ru -2.98 -1.82 -1.25; Ru 0.38 4.02 -0.38"}, "other site 2": {"energy_over_the_lowest_site_eV": 0.143, "nearest_neighbours_A": "2 Ru at 2.39, 1 Ru at 2.47, 1 Ru at 2.52, 1 Ru at 2.85", "height_over_the_clean_slab's_outermost_atom_A": 0.73, "most_displaced_atom_of_the_slab": "Ru, by 1.14 Å, with its neighbours 1 Ru at 2.50, 1 Ru at 2.51, 1 Ru at 2.56, 1 Ru at 2.64, 1 Ru at 2.65, 1 Ru at 2.83, 1 Ru at 2.87 Å", "adatom's_Bader_charge_e": 0.45, "adatom's_Hirshfeld_moment_muB": 0.0, "atoms_around_the_adatom_A": "W 0.00 0.00 0.00; Ru 1.58 1.66 -0.67; Ru -1.58 1.65 -0.71; Ru 1.44 -1.11 -1.66; Ru -1.59 -1.04 -1.66; Ru -0.05 0.76 -2.74; Ru -0.02 -2.85 -2.67; Ru 0.03 3.85 -0.84; Ru 2.69 0.74 -2.80; Ru -2.98 0.76 -2.78"}, "rearranged structure": {"energy_over_the_lowest_site_eV": -0.473, "nearest_neighbours_A": "2 Ru at 2.56, 1 Ru at 2.57, 2 Ru at 2.59, 1 Ru at 2.60, 1 Ru at 2.67, 1 Ru at 2.87, 1 Ru at 3.00", "height_over_the_clean_slab's_outermost_atom_A": -0.09, "most_displaced_atom_of_the_slab": "Ru, by 2.28 Å, with its neighbours 1 Ru at 2.46, 1 Ru at 2.52, 1 W at 2.56, 1 Ru at 2.63, 1 Ru at 2.69, 1 Ru at 2.70, 1 Ru at 2.78 Å", "adatom's_Bader_charge_e": 0.75, "adatom's_Hirshfeld_moment_muB": 0.0, "atoms_around_the_adatom_A": "W 0.00 0.00 0.00; Ru -1.37 2.16 0.09; Ru -1.37 -0.74 -2.04; Ru 1.39 -2.16 0.12; Ru 0.16 1.65 -1.98; Ru 1.46 -0.73 -2.01; Ru -1.40 -2.19 0.10; Ru 1.70 2.06 0.08; Ru -2.87 -0.08 -0.05; Ru 2.99 -0.10 -0.02; Ru -0.01 -3.08 -1.88; Ru -2.62 1.66 -2.04; Ru 0.27 3.97 0.39; Ru 3.07 1.62 -2.02"}}, "in_the_other_searches": {"r²SCAN+rVV10": {"lowest site": {"nearest_neighbours_A": "1 Ru at 2.36, 1 Ru at 2.44, 1 Ru at 2.56, 1 Ru at 2.60, 1 Ru at 2.65, 1 Ru at 2.69", "size_of_the_adatom's_moment_muB": 0.06}}, "RPBE": {"lowest site": {"nearest_neighbours_A": "1 Ru at 2.43, 1 Ru at 2.44, 1 Ru at 2.47, 2 Ru at 2.59", "size_of_the_adatom's_moment_muB": 0.0}, "saddle of the easiest hop": {"nearest_neighbours_A": "1 Ru at 2.36, 1 Ru at 2.38, 1 Ru at 2.55, 1 Ru at 2.82", "size_of_the_adatom's_moment_muB": 0.0}}}, "clean_surface": {"work_function_eV": {"PBEsol": 4.77, "r²SCAN+rVV10": 4.79, "RPBE": 4.48}, "top_layer's_d_band_centre_from_the_Fermi_level_eV": {"PBEsol": {"Ru": -1.29}}, "largest_Hirshfeld_moment_of_an_atom_muB": {"PBEsol": 0.0, "r²SCAN+rVV10": 2.07, "RPBE": 0.0}}, "free_atom": {"moment_muB": {"PBEsol": 6.0, "r²SCAN+rVV10": 6.0, "RPBE": 6.0}, "note": "Each is that method's lowest state, while the real atom has 4 unpaired electrons (by ASE's table)."}, "notes_on_the_results": {"doubts": ["The search in r²SCAN+rVV10 stopped at its limit of paths or time, with rival routes untraced, so a barrier may be too high, and the direction that is called the easiest is only the easiest that was found.", "PBEsol converged on a lower minimum than the one given, which the search's last paths don't include, so it may have missed a lower site.", "RPBE converged on a lower minimum than the one given, which the search's last paths don't include, so it may have missed a lower site.", "The search met a structure in which the atom has gone beneath the surface, or displaced or reacted with its atoms, and which is 0.47 eV lower in PBEsol, 0.96 eV lower in r²SCAN+rVV10 and 0.31 eV lower in RPBE. So any barriers are those of a metastable adatom, and the barrier to that structure, which wasn't calculated, may be lower.", "In PBEsol a path between sites that is lower than the hop leads down into a rearranged structure, on the corrected potential. It wasn't counted as a hop, so the atom may well sink or react before it hops, and no rates are given.", "At the lowest site the atom lies at least partly within the top layer, so it is no ordinary adatom, and a hop's barrier includes its climb out.", "For the clean slab, the program warned in r²SCAN+rVV10 that it couldn't confirm the electronic state as the lowest.", "The clean slab is magnetic in r²SCAN+rVV10 (up to 2.07 μB on an atom), but not in PBEsol and RPBE. That magnetism may be an error of the functional, which its values then carry.", "The clean slab takes another structure in PBEsol and RPBE than in r²SCAN+rVV10, so their values are for unlike surfaces."]}, "run_times": ["r²SCAN+rVV10 relaxation of a bulk metal in the DFT code (1 atoms): 12 s on 8 vCPUs (AMD EPYC).", "r²SCAN+rVV10 relaxation of a clean slab (80 atoms): 2,605 s on 16 vCPUs (AMD EPYC).", "PBEsol relaxation of a bulk metal in the DFT code (1 atoms): 8 s on 8 vCPUs (AMD EPYC).", "PBEsol relaxation of a clean slab, 2 runs (80 atoms): 150 to 1,646 s each on 16 vCPUs (AMD EPYC).", "search for sites and paths on the learned potential PET-MAD-S v1.6.0 (81 atoms): 4,649 s on 8 vCPUs (AMD EPYC).", "PBEsol single points that steer the search in the DFT code, 31 runs (81 atoms): 65 to 931 s each on 16 vCPUs (AMD EPYC, AMD EPYC 9755, Intel Xeon, Intel Xeon 6975P-C).", "search for sites and paths on the learned potential PET-OMAD-S v1.0.0, corrected to the DFT points so far, 19 runs (81 atoms): 1,809 to 21,894 s each on 16 vCPUs (AMD EPYC, Intel Xeon).", "PBEsol points that settle a minimum, and its search for lower states, in the DFT code, 6 runs (81 atoms): 683 to 1,741 s each on 16 vCPUs (AMD EPYC, Intel Xeon).", "PBEsol points that settle a saddle, and its search for lower states, in the DFT code, 15 runs (81 atoms): 335 to 3,394 s each on 16 vCPUs (AMD EPYC, Intel Xeon).", "PBEsol single points that steer the search in the DFT code, 11 runs (81 atoms): 13 to 37 s each on one H100.", "PBEsol points that settle a saddle, and its search for lower states, in the DFT code, 13 runs (81 atoms): 33 to 141 s each on one H100.", "PBEsol points that settle a minimum, and its search for lower states, in the DFT code, 4 runs (81 atoms): 44 to 113 s each on one H100.", "PBEsol single point of a clean slab, with the search for lower states, in the DFT code (80 atoms): 521 s on 16 vCPUs (AMD EPYC).", "PBEsol states of a free atom in the DFT code (1 atoms): 13 s on 8 vCPUs (AMD EPYC).", "PBEsol single points for the adatom's vibrations in the DFT code, 3 runs (81 atoms): 27 to 42 s each on one H100.", "r²SCAN+rVV10 single point of a clean slab, with the search for lower states, in the DFT code (80 atoms): 2,593 s on 16 vCPUs (Intel Xeon).", "r²SCAN+rVV10 states of a free atom in the DFT code (1 atoms): 31 s on 8 vCPUs (AMD EPYC).", "r²SCAN+rVV10 points that settle a saddle, and its search for lower states, in the DFT code, 5 runs (81 atoms): 122 to 296 s each on one H100.", "r²SCAN+rVV10 points that settle a minimum, and its search for lower states, in the DFT code, 4 runs (81 atoms): 346 to 894 s each on one H100.", "r²SCAN+rVV10 single points that steer the search in the DFT code, 16 runs (81 atoms): 61 to 292 s each on one H100.", "RPBE relaxation of a bulk metal in the DFT code (1 atoms): 9 s on 8 vCPUs (AMD EPYC).", "RPBE relaxation of a clean slab, 2 runs (80 atoms): 104 to 5,172 s each on 16 vCPUs (AMD EPYC).", "RPBE single point of a clean slab, with the search for lower states, in the DFT code (80 atoms): 2,000 s on 16 vCPUs (Intel Xeon).", "RPBE states of a free atom in the DFT code (1 atoms): 13 s on 8 vCPUs (AMD EPYC).", "RPBE points that settle a saddle, and its search for lower states, in the DFT code, 13 runs (81 atoms): 30 to 92 s each on one H100.", "RPBE points that settle a minimum, and its search for lower states, in the DFT code, 9 runs (81 atoms): 52 to 137 s each on one H100.", "search for sites and paths on the learned potential PET-OMat-S v1.0.0, corrected to the DFT points so far, 5 runs (81 atoms): 223 to 592 s each on 16 vCPUs (AMD EPYC, Intel Xeon).", "RPBE single points that steer the search in the DFT code, 6 runs (81 atoms): 17 to 32 s each on one H100.", "search for sites and paths on the learned potential PET-OMat-S v1.0.0, corrected to the DFT points so far (81 atoms): 363 s on 8 vCPUs (Intel Xeon).", "PBEsol relaxation of a clean slab (80 atoms): 17 s on one H100.", "PBEsol single point of a clean slab, with the search for lower states, in the DFT code (80 atoms): 29 s on one H100.", "r²SCAN+rVV10 relaxation of a clean slab (80 atoms): 87 s on one H100.", "r²SCAN+rVV10 single point of a clean slab, with the search for lower states, in the DFT code (80 atoms): 151 s on one H100.", "RPBE relaxation of a clean slab (80 atoms): 19 s on one H100.", "RPBE single point of a clean slab, with the search for lower states, in the DFT code (80 atoms): 32 s on one H100."]}